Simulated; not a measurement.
{"formula": "Sc12Fe6Sn", "space_group": "Im-3", "property": "vacancy", "of": {"defect": "Sc vacancy", "charge": 0}, "method": {"name": "r²SCAN supercell, relaxed in a fixed cell", "program": "dft", "known_error": "In 25 pure metals the vacancy's energy was 0.3 eV from the measured one on average and up to 1.1 eV off; no alloy or metallic compound was checked, and of magnetic compounds only two oxides, whose O vacancies were 0.3 and 0.9 eV too high."}, "notes": ["It is in a ferromagnetic supercell of 76 atoms that repeats every 12.9 Å.", "The values leave out spin–orbit coupling.", "The remaining notes are on the crystal's structure and ground state.", "r²SCAN puts the magnetic metals Cr, Fe and Co too low in energy beside many of their compounds, so one that has been made can seem unstable, most of all where that element is among its competing phases.", "r²SCAN can give a metal moments that are too large, or that the real one lacks, and can choose the wrong order."], "caution": "Some of these results are doubtful; see the notes after them.", "values": {"formation_energy_with_its_atom_put_in_its_element_eV": 0.64, "the_same_with_no_atom_moved_eV": 2.86, "element_as": "hcp Sc (space group P6_3/mmc, ferromagnetic in r²SCAN, unlike the real metal; the moments lower that metal by about 40 meV per Sc atom)", "change_of_net_moment_muB": 0.9}, "structure": {"cell": {"a": 9.097}, "sites": [["Sc", "24g", 0, 0.1957, 0.2933], ["Fe", "12e", 0.1173, 0, 0.5], ["Sn", "2a", 0, 0, 0]], "relaxed_in": "r²SCAN", "starting_structure": "a calculated one from the Alexandria database"}, "ground_state": {"method": "r²SCAN", "program": "dft", "energy_above_hull_meV_per_atom": 95, "magnetic_order": "ferromagnetic"}, "notes_on_the_results": {"notes": ["Relaxing moves the nearest atoms: 3 Fe by 0.54 to 2.39 Å inwards. That counts only the distance from the site, and the whole move is up to 3.14 Å. The distances that shorten by 0.4 Å or more, to under 3.6 Å, are 1 Fe–Fe from 3.64 to 2.30 Å, 1 Fe–Sc from 4.27 to 2.86 Å, 1 Fe–Fe from 3.64 to 2.53 Å, 2 Sc–Sc from 3.76 to 3.30 Å, 1 Fe–Sc from 5.32 to 2.97 Å, 1 Fe–Sc from 5.99 to 2.97 Å and 7 more, which may include new bonds.", "A learned potential (PET-OMat) gave DFT its first guess. It also pushed the atoms around this vacancy to look for other minima, and the lowest that it reached in that way led DFT to the form that counts. Such a search can miss a still lower one. Also relaxed: the same site from its first guess, 0.59 eV higher (its largest move is Fe's 1.81 Å and its shortest new contact is Fe–Fe at 2.63 Å). That comparison is only on the relaxation's coarser k-points.", "The crystal lies above a mixture that has elemental Sc, so Sc's chemical potential in it may be above the element's, which would raise the energy by as much."]}, "run_times": {"this_property": ["The learned potential PET-OMat, relaxations of a supercell with a vacancy (75 atoms, 1 defect position): 40 s on 16 vCPUs (AMD EPYC).", "r²SCAN relaxation in a fixed cell, 4 runs (16 k-points, spin-polarised): from 3.3 min (76 atoms, 5 steps) to 14 min (75 atoms, 6 steps) on 16 vCPUs, summing to 36 min.", "r²SCAN single point, 3 runs (spin-polarised): from 35 s (19 atoms, 500 k-points) to 37 min (75 atoms, 5×5×5 k-mesh) on 16 vCPUs (Intel Xeon), summing to 44 min.", "r²SCAN single point (19 atoms, 4×4×4 k-mesh, spin-polarised): 46 s on 4 vCPUs (Intel Xeon).", "Together these used 22 vCPU-hours.", "Its runs, timed or not, include those on the perfect crystal, but not any shared ones behind its element's energy."]}}